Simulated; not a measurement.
{"property": "binding of a point defect to a dislocation", "host": "SiC", "host_structure": "4H", "dislocation": "basal 30° Shockley partial", "burgers_vector": "1/3⟨1-100⟩, 1.78 Å long", "line": "⟨11-20⟩", "glide_plane": "(0001)", "core": "Si core", "form": "glide set, with its core atoms paired along the line", "defect": "Be in place of Si", "series": ["Substitutes for Si, and its vacancy, at the basal 30° Shockley partial (Si core) in 4H-SiC, by defect", "Be in place of Si at the dislocations of 4H-SiC, by dislocation"], "definition": "The defect's energy in the perfect crystal less that at its best place found at the core, each over the same cell without it, so that a positive value means attraction. The defect is defined by the atoms added and removed, and may take any shape. The main value has the Fermi level at the middle of each method's own gap, and on each side the charge that HSE06 makes stable there, among those found. The cores' own bands keep their filling.", "cell": "A periodic cell of 896 atoms, 12.3 Å long along the line, has two straight dislocations of opposite sign, joined by a ribbon of single Shockley stacking fault. Each lies 17 Å from the nearest other, and the cell was strained to cancel its mean stress, except along the line. The two cores are chemically unlike. One dislocation takes the defect.", "method": "Plane-wave PAW DFT in our DFT code, at 0 K, with no vibrations or spin–orbit coupling. Every run has a cutoff of 330 eV (the middle of its fade, and below the program's default for many elements) and Gaussian smearing of 0.01 eV. r²SCAN relaxed the structures, at its own lattice. The values in HSE06 and a dielectric-dependent r²SCAN hybrid (15.1% exact exchange, which is 1/ε∞ in r²SCAN) are single points on those. Each supercell's energy follows our DFT code's search for lower electronic states, magnetic ones included. The reference is a perfect supercell of 896 atoms with the same length along the line. Forces are under 0.02 eV/Å, at the k-point (¼, ¼, ¼). Charged cells have Kumagai and Oba's correction, with r²SCAN's static permittivity (a mean of 10.0), and the two cells are aligned by the potential at the atoms farthest from the cores. A charge counts only where our own test finds its carriers bound to the defect, and not spread through the cell or along a core. A carrier that only a hybrid's own relaxation would trap is missed.", "search": "At the core the learned potential PET-MAD made 62 relaxations, from unlike sites and from random leaps. At each charge of the main search another learned potential relaxed 40 starts. DFT relaxed 15 structures: the lowest of those and some sites picked for their strain or bonding, and at other charges its own lowest and some with a bond opened. The perfect crystal was searched likewise, with 10 in DFT.", "known_errors": "This kind of calculation missed its small check against measurements. In Si, r²SCAN binds neutral O 44% and neutral B 90% more strongly than measured, and neutral Au 53% more weakly, though measurements average over sites. A weaker check of sites, mostly against images of nitride alloys, passed with 9 of 10: in eight cases in GaN, AlN and diamond (four from one experiment) r²SCAN puts the solute on the observed side of the core, as its size alone would, and in GaN it picks the dislocation that gathers more Al, but not the one that gathers more Mg. Binding energies in other hosts, and the charge levels, are unchecked. In 15 repeats, a cell with 1.8 times the atoms changed r²SCAN's binding by 0.025 eV (3%) on average, and by up to 0.08 eV (20%) for a charged dopant in GaAs. In 5, a longer line changed it by 0.016 eV (1%) on average. In 29 random cases, two searches from different seeds, one twice as wide and neither with exchanges of atoms, gave main values within 0.05 eV in 25. For a vacancy and an interstitial in SiC they differed by 0.6 and 0.7 eV (19 and 66%). In 6 cases the energy at some charge differed by over 0.1 eV, so the other charges and the levels are less sure. On 67 bindings in 14 semiconductors, r²SCAN in VASP differed by 0.024 eV (2%) on average, and at most by 0.18 eV (43%), for Cu in InP. That leaves out five in which VASP ended in another spin state, and those in which it gave no value. In 58 tests of r²SCAN, PBEsol and RPBE on small cells, these settings gave forces within 0.5% of those at 600 eV with the default cores.", "charge": {"at_the_core": 0, "in_the_perfect_crystal": -2}, "binding_energy_eV": {"r²SCAN": 1.91, "HSE06": 2.16, "dielectric-dependent r²SCAN hybrid": 2.08}, "agreement": "All find attraction. They span 0.25 eV, or 12% of their mean size.", "by_charge": {"+2": {"r²SCAN at the core": "3 C at 1.75–1.78 Å, 0.0 μB, but not stable while the clean core is neutral, so the core itself may hold these carriers", "r²SCAN in the perfect crystal": "leaves holes in a band"}, "+1": {"r²SCAN at the core": "3 C at 1.76–1.79 Å, 1.0 μB, but not stable while the clean core is neutral, so the core itself may hold these carriers", "r²SCAN in the perfect crystal": "not calculated"}, "0": {"r²SCAN at the core": "3 C at 1.76–1.79 Å, 0.0 μB", "r²SCAN in the perfect crystal": "4 C at 1.80–2.20 Å, 2.0 μB", "binding_eV": {"r²SCAN": 3.57, "HSE06": 3.93}}, "−1": {"r²SCAN at the core": "3 C at 1.78–1.81 Å, 1.0 μB", "r²SCAN in the perfect crystal": "4 C at 1.83–2.26 Å, 1.0 μB", "binding_eV": {"r²SCAN": 1.76, "HSE06": 1.81}}, "−2": {"r²SCAN at the core": "4 C at 1.83–2.05 Å, 0.0 μB", "r²SCAN in the perfect crystal": "4 C at 1.90–1.91 Å, 0.0 μB", "binding_eV": {"r²SCAN": 0.32, "HSE06": 0.31}}}, "charge_levels": {"about": "Transitions between the charges that count, in eV above the perfect crystal's valence edge, so with no shallow, hydrogen-like ones. HSE06 has only the charges that r²SCAN makes stable in or near its gap, at the core or in the crystal. The core's are given only within the window in which the clean core stays neutral, as judged by the clean array's bands and by opening a bond to trap two carriers.", "r²SCAN": {"crystal's_gap": 2.61, "in_the_perfect_crystal": {"0/−1": 0.14, "−1/−2": 0.81}, "window": [0.44, 2.44], "at_the_core": {"0/−1": 1.96, "−1/−2": 2.25}, "binding_eV_with_the_Fermi_level_at_the_window's_ends": [3.28, 0.32]}, "HSE06": {"crystal's_gap": 3.14, "in_the_perfect_crystal": {"0/−1": 0.26, "−1/−2": 1.12}, "window": [0.72, 2.96], "at_the_core": {"0/−1": 2.38, "−1/−2": 2.61}, "binding_eV_with_the_Fermi_level_at_the_window's_ends": [3.47, 0.31]}}, "by_place": {"about": "r²SCAN's binding at each unlike place that it relaxed, with the charge 0 there and in the perfect crystal. It leaves out 1 where the defect didn't hold that charge or the other dislocation changed, which may be lower. The crystal has hexagonal and cubic sites, and the reference is the lower, so a place of the other sort includes their difference.", "columns": ["x from the core's middle (Å)", "y", "the clean site's volume (% over the crystal's)", "nearest atoms", "binding (eV)"], "rows": [[0.1, 0.4, 11.6, "3 C at 1.76–1.79 Å, with 0 μB, for 2 in the crystal", 3.57], [0.0, 0.4, 11.1, "3 C at 1.76–1.79 Å, with 0 μB, for 2 in the crystal", 3.57], [-2.5, 0.3, -1.8, "4 C at 1.83–2.18 Å, with 0 μB, for 2 in the crystal", 2.17], [1.0, 2.8, -4.7, "4 C at 1.83–1.96 Å, with 0 μB, for 2 in the crystal", 1.87]]}, "structures_in_r²SCAN": {"about": "Of the main states. Atoms are given in Å from the guest, with z along the line, and at the core y normal to (0001). The crystal's nearest neighbours are 1.89 Å apart. A Löwdin charge depends on its basis, and suits only a comparison of the two places.", "clean_core": {"period_ang": 6.16, "in_6.16_ang_of_line": {"rings_of_3_4_5_or_7_atoms": {"5": 3}, "atoms_without_their_four_usual_neighbours": {"Si bonded to 3 C and 1 Si": 2}}, "shortest_and_longest_bonds_ang": {"Si–C": [1.83, 1.99], "Si–Si": [2.36, 2.36]}, "least_and_greatest_bond_angle_deg": [91, 124]}, "at_the_core": {"ang_from_the_core's_middle": 0.5, "side": "the extra half-plane's (compressed)", "clean_site's_Voronoi_volume_percent_over_the_crystal's": 11.6, "clean_site's_neighbours": {"C": 3, "Si": 1}, "electron's_potential_energy_at_the_clean_site_over_the_far_atoms'_eV": 0.46, "nearest_atoms": "3 C at 1.76–1.79 Å", "ang_off_its_site": 0.39, "host_atoms_that_moved_over_0.3_bonds": 0, "Lowdin_charge_e": 1.49, "moment_added_to_the_cell_muB": 0.0, "atoms": ["Be 0.00 0.00 0.00", "C -0.02 1.76 0.02", "C 1.53 -0.82 -0.32", "C -1.54 -0.80 0.42", "Si -2.45 -0.18 -1.17", "Si 2.45 -0.20 1.21", "Si 0.85 2.35 -1.50", "Si 0.85 2.36 1.50", "Si -1.75 2.35 0.16", "Si 2.48 -0.22 -1.77", "Si -1.39 -2.66 0.62", "Si 1.39 -2.68 -0.56", "Si -0.05 -0.03 3.07", "Si -2.52 -0.18 1.85", "C -1.55 -0.81 -2.72", "C 1.52 -0.83 2.75", "C 2.58 1.68 1.41", "Si 0.02 -0.01 -3.39"]}, "in_the_perfect_crystal": {"nearest_atoms": "4 C at 1.90–1.91 Å", "ang_off_its_site": 0.0, "host_atoms_that_moved_over_0.3_bonds": 0, "Lowdin_charge_e": 1.51, "moment_added_to_the_cell_muB": 0.0, "charge_correction_eV": 0.28, "atoms": ["Be 0.00 0.00 0.00", "C -0.89 -0.63 1.55", "C -0.89 -0.63 -1.55", "C 1.79 -0.63 0.00", "C 0.00 1.91 0.00", "Si -2.62 -0.01 1.53", "Si -2.62 -0.01 -1.53", "Si -0.87 2.49 1.50", "Si -0.87 2.49 -1.50", "Si 1.74 2.49 0.00", "Si 2.64 -0.01 -1.50", "Si 2.64 -0.01 1.50", "Si -0.02 -0.01 3.04", "Si -0.02 -0.01 -3.04", "Si 1.77 -2.47 0.00", "Si -0.88 -2.47 -1.53", "Si -0.88 -2.47 1.53"]}}, "run_times": ["r²SCAN relaxation of the host alone in the dipole's cell, with a search for lower electronic states, in our DFT code (896 atoms): 552 s on 32 vCPUs (AMD EPYC).", "a search of a defect's sites and shapes, with the learned potential PET-MAD, 2 runs (896 atoms): 188 to 294 s each on 16 vCPUs (AMD EPYC).", "r²SCAN relaxation of the defect in the dipole's cell, with a search for lower electronic states, in our DFT code, 15 runs (896 atoms): 32 to 139 s each on one H100.", "relaxations with a learned potential, and not DFT, 9 runs (896 atoms): 5 to 18 s each on one shared H100.", "HSE06 single point of the defect in the dipole's cell, with a search for lower electronic states, in our DFT code, 5 runs (896 atoms): 59 to 63 s each on one H100.", "HSE06 single point of the host alone in the dipole's cell, with a search for lower electronic states, in our DFT code (896 atoms): 57 s on one H200.", "r²SCAN relaxation of carriers that the clean core traps, in the dipole's cell, with a search for lower electronic states, in our DFT code, 2 runs (896 atoms): 548 to 551 s each on 32 vCPUs (AMD EPYC).", "HSE06 single point of carriers that the clean core traps, in the dipole's cell, with a search for lower electronic states, in our DFT code (896 atoms): 56 s on one H200.", "dielectric-dependent r²SCAN hybrid single point of the defect in the dipole's cell, with a search for lower electronic states, in our DFT code (896 atoms): 88 s on one H100.", "dielectric-dependent r²SCAN hybrid single point of the host alone in the dipole's cell, with a search for lower electronic states, in our DFT code (896 atoms): 78 s on one H200.", "r²SCAN relaxation of the host alone in the perfect supercell, with a search for lower electronic states, in our DFT code (896 atoms): 455 s on 32 vCPUs (AMD EPYC).", "r²SCAN relaxation of the defect in the perfect supercell, with a search for lower electronic states, in our DFT code, 10 runs (896 atoms): 32 to 186 s each on one H100.", "HSE06 single point of the defect in the perfect supercell, with a search for lower electronic states, in our DFT code, 3 runs (896 atoms): 63 to 132 s each on one H100.", "HSE06 single point of the host alone in the perfect supercell, with a search for lower electronic states, in our DFT code (896 atoms): 61 s on one H200.", "dielectric-dependent r²SCAN hybrid single point of the defect in the perfect supercell, with a search for lower electronic states, in our DFT code (896 atoms): 85 s on one H100.", "dielectric-dependent r²SCAN hybrid single point of the host alone in the perfect supercell, with a search for lower electronic states, in our DFT code (896 atoms): 88 s on one H100."]}